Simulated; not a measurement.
{"property": "migration barrier of a dopant or an impurity", "host": "GaSb", "host_structure": "zinc-blende", "guest": "Mg", "defect": "interstitial Mg", "charge": 2, "unpaired_electrons": 0, "choice_of_charge": "Only this charge was tried. It needn't be the stable one at a given Fermi level.", "definition": "The highest point of the lowest path that was found on which the guest can travel without end in at least one direction, counted from the defect's lowest form (a form is a relaxed local minimum), at a fixed charge and spin. As for diffusion in equilibrium, the path needn't pass through that form, though a guest that starts there has to get out of it first. The guest may take a host atom's site while that atom stays beside it (within 3.3 Å for the lowest form, unless the path has a lower one, and about 4.7 Å on the way, or 0.3 Å more in the larger cell). It leaves out the energy to form the defect, and any trapping at others.", "method": "Plane-wave PAW DFT in our DFT code, on the host's r²SCAN lattice, with the supercell fixed and all atoms free. Forms were relaxed from many starts and joined by climbing-image elastic bands, in r²SCAN at 420 eV, in 64 sites with 2×2×2 k-points. The search then went on from its low forms and hops in 128 sites with one mean-value k-point. In all it took 46 relaxations and 10 bands in r²SCAN. r²SCAN's barrier is from single points on the deciding structures, at 520 eV with 2×2×2 k-points. HSE06's adds to each of those the change from r²SCAN to HSE06 in the 64-site cell, where both relaxed the forms and the bands. HSE06 had no search of its own. The barrier has no spin polarisation. Single points at 420 eV, with the searches' k-points, then tested the lowest form and the highest saddle against r²SCAN's triplet and, if that lay under 2.5 eV above, against a start with opposite spins. Warnings about magnetism can come from those. A charged cell has a uniform background, and no correction, which would nearly cancel in a barrier. There is no zero-point, thermal, spin–orbit or added dispersion term.", "known_errors": "Against measured barriers of interstitials, r²SCAN missed 13 in covalent semiconductors, mostly silicon, by 0.11 eV on average (at worst 0.75 too low); 5 of H, Li and He in TiO₂, SnO₂ and In₂O₃ by 0.42 eV on average (at worst 1.15 too low); and 10 loosely measured ones, most in nitrides, by 0.43 eV on average (at worst 1.15 too low). HSE06 did about as well. None was of a halogen or in HfO₂, ZrO₂ or Al₂O₃, and a measured barrier can include trapping or be along a harder direction. The search can miss a lower form or path. A second one, with other random starts and twice the effort, moved 3 of 97 barriers by over 0.1 eV. VASP, on the same structures, came within 0.02 eV of 18 r²SCAN barriers of closed-shell defects in hosts with a gap, on average, and 0.11 at worst.", "migration_barrier_eV": {"r2SCAN": 0.66, "HSE06": 0.67}, "r2SCAN_barrier_is_for_travel": "in all three dimensions", "directions": {"about": "These are r²SCAN's as relaxed, and those by extent count from form A. Directions and planes are in the conventional cell, and stand for their equivalents, which together may span more dimensions than one path does. All but the lowest had a lighter search, and so are upper bounds.", "r2SCAN_barriers_by_extent_of_travel_eV": {"in all three dimensions": 0.66}}, "path": {"about": "Structures and energies here are r²SCAN's as relaxed, before the final single points, and energies count from form A. A letter stands for all of a form's copies by symmetry, and a hop may be taken either way. Up to five of the lowest forms are listed, with those on the path. Other atoms than those named may lie well off their sites.", "forms": {"A": {"r2SCAN_energy_eV": 0.0, "is": "Mg between the sites. Nearest to the guest are 4 Ga at 2.79 to 2.80 Å and 6 Sb at 3.10 Å."}, "B": {"r2SCAN_energy_eV": 0.15, "is": "Mg between the sites. Nearest to the guest are 4 Sb at 2.77 to 2.78 Å and 6 Ga at 3.13 to 3.14 Å."}}, "hops": [{"hop": 1, "between": ["A", "B"], "largest_moves": "Mg by 2.7 Å", "r2SCAN_energies_along_it_eV": [0.0, 0.18, 0.48, 0.66, 0.54, 0.26, 0.15], "is_the_highest": true}], "a_sequence_of_hops_that_repeats": [1, 1], "at_the_highest_saddle": "Nearest to the guest are 3 Sb at 2.71 Å and 3 Ga at 2.74 to 2.75 Å."}, "r2SCAN_as_relaxed_by_sites_in_the_supercell_eV": {"64": 0.67, "128": 0.66, "64, for the larger cell's form and saddle": 0.67}, "structures": {"about": "The cells are the host's r²SCAN ones. The atoms are those within 4.5 Å of the guest, in Å from it, as r²SCAN relaxed them. The saddle needn't lie beside the lowest form.", "space_group": "F-43m (216)", "conventional_cell_ang": [[6.132, 0.0, 0.0], [0.0, 6.132, 0.0], [0.0, 0.0, 6.132]], "supercell_ang": [[0.0, 12.265, 12.265], [12.265, 0.0, 12.265], [12.265, 12.265, 0.0]], "lowest_form": ["Mg 0.00 0.00 0.00", "Ga -1.61 1.61 1.61", "Ga -1.62 -1.61 -1.61", "Ga 1.61 -1.62 1.62", "Ga 1.62 1.62 -1.62", "Sb 3.10 0.00 0.00", "Sb 0.00 0.01 -3.10", "Sb -0.01 -3.10 0.01", "Sb 0.00 3.10 0.00", "Sb -3.10 0.00 0.00", "Sb 0.00 0.00 3.10"], "highest_saddle": ["Mg 0.00 0.00 0.00", "Sb 0.90 0.89 2.39", "Sb 0.90 -2.39 -0.89", "Sb -2.40 0.90 -0.90", "Ga -0.76 2.52 0.77", "Ga -0.76 -0.77 -2.52", "Ga 2.53 -0.77 0.77", "Sb -2.21 -2.21 2.21", "Ga -3.82 -0.71 0.71", "Ga -0.71 -3.82 0.72", "Ga -0.71 -0.72 3.82", "Ga 2.35 2.35 -2.35", "Sb 0.83 0.83 -3.91", "Sb 0.83 3.91 -0.83", "Sb 3.92 0.83 -0.83"]}, "warnings_in_any_run_including_those_set_aside": {"cutoff_below_recommended": "The cutoff of 420 eV is below the recommended 500 eV.", "neb_end_point": "The first end point is at least 0.150 eV higher than another geometry on the same side of the energy maximum, so the barrier from this end point is underestimated.", "lost_moment": "An atom or the cell lost its initial magnetic moment."}, "run_times": ["a first look at one charge, with several r²SCAN relaxations side by side, in our DFT code (65 atoms): 747 s on 16 vCPUs (AMD EPYC).", "a stretch of the search, which is many r²SCAN relaxations and elastic bands, in our DFT code, 2 runs (65 to 129 atoms): 1,123 to 4,386 s each on 16 vCPUs (AMD EPYC).", "r²SCAN single point, in our DFT code, 2 runs (65 atoms): 86 to 92 s each on 16 vCPUs (AMD EPYC).", "r²SCAN single point, at the higher cutoff and on the finer mesh, in our DFT code, 3 runs (129 atoms): 198 to 248 s each on 16 vCPUs (AMD EPYC).", "relaxations in r²SCAN and then in HSE06, in our DFT code, 2 runs (65 atoms): 333 to 356 s each on 16 vCPUs (AMD EPYC).", "elastic bands in r²SCAN and then in HSE06, with their ends' relaxations, in our DFT code (65 atoms): 651 s on 32 vCPUs (AMD EPYC).", "HSE06 single point, in our DFT code (65 atoms): 293 s on 16 vCPUs (AMD EPYC).", "r²SCAN single points that test a closed shell against spin-polarised states, in our DFT code (129 atoms): 571 s on 16 vCPUs (AMD EPYC).", "r²SCAN and HSE06 single points that test a closed shell against spin-polarised states, in our DFT code, 2 runs (65 atoms): 2,030 to 2,078 s each on 16 vCPUs (AMD EPYC)."]}